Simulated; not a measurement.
{"formula": "ZrMo3Fe8", "space_group": "P3m1", "property": "orbital make-up of the electronic states", "method": {"name": "r²SCAN, with Löwdin's projections of the states", "program": "our DFT code", "known_error": "In our tests on 61 crystals, our DFT code and VASP agreed within 0.05 eV on a centre and 1 point on a share nine times in ten, but another choice of orbitals often changes a share by 10 to 60% of itself, and typically moves a centre by 0.1 eV, or by 0.3 for an early metal's d and 0.7 for a metal's p."}, "notes": ["Our DFT code projects the states on free atoms' orbitals, made orthogonal by Löwdin's method, and our own script averages over energy, so counts and shares are approximate.", "A shell's centre is the mean energy of the middle 80% of its filled states, over all its element's atoms, and its marks are the means around their 10% and 90% points. Its count includes its share of the bonds, so a formally empty shell has one too.", "Energies are from the Fermi level, and states are counted down to −12 eV, or −17 for Zr 4d and Mo 4d. A shell may have gaps between its marks, so its centre is a mean and needn't be a level. Weight in a distant band can pull a mark far out, and the centre too.", "Densities of states are of both spins, and are converged to about 5%, except beside narrow peaks and in dips. Those at the Fermi level are averaged over about 0.1 eV, so beside a steep edge they take in its tail.", "The rest of the states lies in shells that aren't named, such as most elements' outer s, or in no orbital, as between the atoms. Most metals' empty p shells aren't projected on, so their neighbours' counts and shares take in part of that weight.", "The remaining notes are on the crystal's structure and ground state.", "r²SCAN puts the magnetic metals Cr, Fe and Co too low in energy beside many of their compounds, so one that has been made can seem unstable, most of all where that element is among its competing phases.", "r²SCAN can give a metal moments that are too large, or that the real one lacks, and can choose the wrong order."], "values": {"filled_shells": {"Zr 4d": {"electrons_per_atom": 3.2, "centre_eV": -2.24, "lower_mark_eV": -4.6, "upper_mark_eV": -0.5}, "Mo 4d": {"electrons_per_atom": 5.4, "centre_eV": -2.12, "lower_mark_eV": -4.5, "upper_mark_eV": -0.4}, "Fe 3d": {"electrons_per_atom": 6.7, "centre_eV": -2.62, "lower_mark_eV": -4.5, "upper_mark_eV": -0.9}}, "states_at_the_fermi_level_per_eV_per_atom": 0.63, "mean_states_per_eV_per_atom_in_ranges_from_the_fermi_level": {"−1.5 to 0 eV": 1.32, "−0.3 to 0 eV": 0.81, "0 to 0.3 eV": 0.6, "0 to 1.5 eV": 0.81}, "shares_at_the_fermi_level_percent": {"Fe 3d": 49, "Mo 4d": 34, "Zr 4d": 7, "the rest": 11}, "states_at_the_fermi_level_per_eV_per_atom_of_its_element": {"Zr 4d": 0.49, "Mo 4d": 0.85, "Fe 3d": 0.46}}, "structure": {"cell": {"a": 4.863, "c": 7.936}, "sites": [["Zr", "1a", 0, 0, 0], ["Mo", "1a", 0, 0, 0.3901], ["Mo", "1b", "1/3", "2/3", 0.4982], ["Mo", "1b", "1/3", "2/3", 0.8667], ["Fe", "1c", "2/3", "1/3", 0.4378], ["Fe", "1c", "2/3", "1/3", 0.9363], ["Fe", "3d", 0.4976, 0.5024, 0.1924], ["Fe", "3d", 0.8351, 0.1649, 0.6848]], "relaxed_in": "r²SCAN", "starting_structure": "a calculated one from the Alexandria database"}, "ground_state": {"method": "r²SCAN", "program": "our DFT code", "energy_above_hull_meV_per_atom": 136, "magnetic_order": "ferromagnetic"}, "notes_on_the_results": {"notes": ["Within 1.5 eV of the Fermi level the density of states, per eV and atom and averaged over about 0.1 eV, is highest (1.90) at −1.15 eV. Within 1.5 eV of the Fermi level it is lowest (0.52) at +1.30 eV."]}, "run_times": {"this_property": ["Our DFT code, r²SCAN single point with density of states (12 atoms, 405 k-points, 2,304-point k-mesh for the density of states, spin-polarised): 1.8 min on 16 vCPUs (Intel Xeon)."]}}